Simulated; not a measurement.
{"formula": "Sc2SbS", "space_group": "Pnma", "property": "vacancy", "of": {"defect": "S vacancy", "charge": 0}, "method": {"name": "r²SCAN supercell, relaxed in a fixed cell", "program": "dft", "known_error": "In 25 pure metals the vacancy's energy was 0.3 eV from the measured one on average and up to 1.1 eV off; no alloy or metallic compound was checked, and of magnetic compounds only two oxides, whose O vacancies were 0.3 and 0.9 eV too high."}, "notes": ["It is in a supercell of 64 atoms that repeats every 10.4 Å.", "In the compound the chemical potential of S is at most its element's, and wherever it is lower, the vacancy costs less by as much.", "The values leave out spin–orbit coupling."], "values": {"formation_energy_with_its_atom_put_in_its_element_eV": 4.88, "the_same_with_no_atom_moved_eV": 4.94, "element_as": "orthorhombic S₈ (space group Fddd)", "change_of_net_moment_muB": 0.0}, "structure": {"cell": {"a": 6.696, "b": 3.995, "c": 13.206}, "sites": [["Sc", "4c", 0.1611, 0.25, 0.2432], ["Sc", "4c", 0.2381, 0.25, 0.5052], ["Sb", "4c", 0.0932, 0.25, 0.8586], ["S", "4c", 0.4185, 0.25, 0.1033]], "relaxed_in": "r²SCAN", "starting_structure": "a calculated one from the Open Quantum Materials Database"}, "ground_state": {"method": "r²SCAN", "program": "dft", "energy_above_hull_meV_per_atom": 0, "magnetic_order": "none"}, "notes_on_the_results": {"notes": ["Relaxing moves the nearest atoms: 5 Sc by 0.02 Å outwards on average.", "A learned potential (PET-OMat) gave DFT its first guess, and found no other low minimum by pushing the atoms around this vacancy."]}, "run_times": {"this_property": ["The learned potential PET-OMat, relaxations of a supercell with a vacancy (63 atoms, 1 defect position): 20 s on 16 vCPUs (AMD EPYC).", "r²SCAN relaxation in a fixed cell, 2 runs (16 k-points, 4 steps): 41 s (63 atoms) and 50 s (64 atoms) on 16 vCPUs (AMD EPYC).", "r²SCAN single point, 3 runs (63 atoms): from 2.5 min (16 k-points, spin-polarised) to 3.5 min (108 k-points) on 16 vCPUs (AMD EPYC), summing to 9.4 min.", "r²SCAN single point, 3 runs: from 20 s (16 atoms, 64 k-points) to 79 s (63 atoms, 16 k-points) on 4 vCPUs (Intel Xeon), summing to 2.8 min.", "Together these used 3.2 vCPU-hours.", "Its runs, timed or not, include those on the perfect crystal, but not any shared ones behind its element's energy."]}}